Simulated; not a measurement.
{"formula": "Li8IrO6", "space_group": "R-3", "property": "phonon spectrum", "method": {"name": "harmonic phonons by finite displacements in r²SCAN", "program": "Our DFT code for the forces and phonopy 4.13 for the interpolation, with our own scripts for the force constants and sums", "known_error": "In our tests of r²SCAN, 11 of 136 crystals with a measured structure had an imaginary mode, and in 7 crystals whose lowest mode was at 20i to 73i cm⁻¹, VASP's lay within 9 cm⁻¹ of it."}, "notes": ["The force constants are from frozen waves at 8 distinct wavevectors, on a superlattice that is at least 10 Å across. The softest waves were calculated again with more k-points.", "Its magnetic state has less symmetry than its space group, as has any distortion that comes with it, which can split modes, and where it makes two kinds of one named point, the softer is listed.", "The zone's boundary is listed only where a wave doubles the cell.", "The dispersion's lines are in the reciprocal axes of the conventional cell, and run from Γ up to the wave that doubles the primitive cell. A point with * is interpolated, which is least sure for the lowest branches, and can make a real mode imaginary. The moments make some equivalent directions unlike. Each line is only one of those, and its indices don't say which. Without the LO–TO splitting, its longitudinal modes may be too low at ζ = 0, and any interpolated point is less sure.", "A negative frequency is an imaginary one.", "Wavevectors q are in the reciprocal axes of the conventional cell.", "The values leave out spin–orbit coupling.", "The remaining notes are on the crystal's structure and ground state.", "The ground state's two gaps alone don't show whether spin–orbit coupling has inverted the bands.", "The magnetic orders were compared without spin–orbit coupling, which is strong on Ir, and can change which is lowest.", "r²SCAN can choose the wrong magnetic order, or give one to a crystal that really has none."], "caution": "Some of these results are doubtful; see the notes after them.", "structure": {"cell": {"a": 5.387, "c": 14.914}, "sites": [["Li", "6c", 0, 0, 0.3415], ["Li", "18f", 0.0159, 0.3676, 0.8827], ["Ir", "3a", 0, 0, 0], ["O", "18f", 0.0106, 0.3158, 0.0801]], "relaxed_in": "r²SCAN", "starting_structure": "a calculated one from the Materials Project"}, "values": {"has_imaginary_modes": true, "most_imaginary_frequency_cm-1": -76, "most_imaginary_at": "q = (0, 0, 3/2)", "highest_frequency_cm-1": 695, "optical_frequencies_at_gamma_cm-1": [169, 179, 220, 235, 236, 246, 251, 262, 280, 280, 326, 335, 340, 340, 351, 381, 388, 397, 397, 407, 408, 425, 452, 457, 457, 471, 477, 477, 535, 540, 560, 560, 571, 572, 573, 602, 604, 618, 618, 630, 632, 671], "frequencies_at_zone_boundary_cm-1": {"q = (0, 0, 3/2)": [-76, 68, 113, 113, 143, 183, 197, 203, 237, 237, 272, 279, 286, 289, 305, 305, 344, 376, 377, 397, 400, 410, 410, 419, 456, 468, 470, 490, 493, 493, 496, 511, 528, 530, 544, 554, 554, 580, 611, 611, 622, 622, 623, 643, 681], "q = (1/2, 0, 1/2)": [11, 90, 115, 150, 177, 191, 207, 210, 237, 260, 272, 273, 313, 316, 325, 326, 349, 351, 355, 384, 388, 392, 402, 409, 419, 432, 446, 465, 489, 494, 502, 522, 528, 537, 555, 567, 579, 596, 610, 611, 619, 636, 661, 665, 695], "q = (0, 1/2, 1)": [111, 116, 129, 146, 162, 180, 207, 211, 226, 249, 267, 279, 288, 295, 322, 329, 334, 340, 368, 374, 386, 389, 404, 428, 434, 452, 458, 472, 484, 497, 499, 506, 513, 528, 548, 578, 589, 589, 611, 626, 632, 638, 642, 672, 676]}, "dispersion_cm-1": {"(ζ, 0, 0)": {"ζ = 0": [0, 0, 0, 169, 179, 220, 235, 236, 246, 251, 262, 280, 280, 326, 335, 340, 340, 351, 381, 388, 397, 397, 407, 408, 425, 451, 457, 457, 471, 477, 477, 535, 540, 560, 560, 571, 572, 573, 602, 604, 618, 618, 630, 632, 671], "ζ = 3/4*": [70, 94, 106, 140, 156, 180, 205, 215, 237, 251, 260, 291, 302, 302, 310, 327, 335, 352, 377, 387, 391, 399, 410, 421, 423, 449, 453, 471, 486, 488, 503, 518, 530, 536, 552, 562, 574, 600, 608, 611, 620, 632, 643, 651, 679], "ζ = 1*": [-42, 57, 119, 123, 135, 188, 205, 212, 240, 240, 258, 286, 294, 303, 303, 318, 349, 373, 373, 395, 398, 410, 412, 417, 435, 456, 458, 476, 495, 498, 498, 524, 535, 537, 542, 557, 558, 573, 611, 611, 620, 621, 627, 641, 678], "ζ = 3/2": [111, 116, 129, 146, 162, 180, 207, 211, 226, 249, 267, 279, 288, 295, 322, 329, 334, 340, 368, 374, 386, 389, 404, 428, 434, 452, 458, 472, 484, 497, 499, 506, 513, 528, 548, 578, 589, 589, 611, 626, 632, 638, 642, 672, 676]}, "(ζ, ζ, 0)": {"ζ = 0": [0, 0, 0, 169, 179, 220, 235, 236, 246, 251, 262, 280, 280, 326, 335, 340, 340, 351, 381, 388, 397, 397, 407, 408, 425, 451, 457, 457, 471, 477, 477, 535, 540, 560, 560, 571, 572, 573, 602, 604, 618, 618, 630, 632, 671], "ζ = 1/8*": [-25, 45, 92, 164, 181, 198, 218, 235, 240, 266, 274, 290, 291, 313, 326, 331, 349, 359, 369, 372, 386, 392, 399, 418, 427, 437, 449, 458, 473, 481, 507, 526, 529, 542, 563, 570, 585, 594, 601, 611, 619, 624, 634, 659, 667], "ζ = 1/3*": [94, 108, 136, 158, 177, 187, 204, 228, 240, 255, 267, 276, 292, 294, 303, 332, 339, 352, 370, 375, 380, 391, 408, 413, 434, 445, 462, 464, 473, 503, 506, 514, 521, 533, 547, 557, 585, 599, 600, 619, 624, 636, 664, 676, 694], "ζ = 1/2": [116, 118, 129, 146, 172, 185, 207, 211, 226, 247, 267, 279, 285, 296, 322, 329, 334, 340, 368, 378, 388, 389, 404, 428, 432, 454, 458, 472, 484, 497, 499, 507, 513, 528, 548, 583, 589, 590, 611, 626, 632, 638, 644, 672, 676]}, "(0, 0, ζ)": {"ζ = 0": [0, 0, 0, 169, 179, 220, 235, 236, 246, 251, 262, 280, 280, 326, 335, 340, 340, 351, 381, 388, 397, 397, 407, 408, 425, 451, 457, 457, 471, 477, 477, 535, 540, 560, 560, 571, 572, 573, 602, 604, 618, 618, 630, 632, 671], "ζ = 3/4*": [-9, 44, 99, 134, 152, 194, 215, 223, 242, 242, 256, 294, 298, 302, 306, 331, 355, 367, 369, 393, 396, 411, 412, 413, 427, 450, 452, 461, 492, 495, 495, 531, 540, 544, 546, 561, 561, 570, 611, 611, 618, 618, 629, 638, 675], "ζ = 3/2": [-76, 68, 113, 113, 143, 183, 197, 203, 237, 237, 272, 279, 286, 289, 305, 305, 344, 376, 377, 397, 400, 410, 410, 419, 456, 468, 470, 490, 493, 493, 496, 511, 528, 530, 544, 554, 554, 580, 611, 611, 622, 622, 623, 643, 681]}}, "density_of_states": {"bin_width_cm-1": 40, "percent_of_modes": [0, 1, 3, 4, 5, 5, 6, 8, 7, 9, 8, 8, 7, 7, 6, 10, 5, 1], "percent_imaginary": 0.3}, "mean_frequency_cm-1": null, "zero_point_energy_meV_per_atom": null, "vibrational_entropy_J_per_K_mol_atoms": null, "isochoric_heat_capacity_J_per_K_mol_atoms": null}, "ground_state": {"method": "r²SCAN", "program": "our DFT code", "energy_above_hull_meV_per_atom": 13, "magnetic_order": "antiferromagnetic"}, "notes_on_the_results": {"notes": ["With so small a gap the electrons are smeared by 0.15 eV, as a metal's are, which can put some of them across it.", "The band gap in r²SCAN is too small for Born charges, so the LO–TO splitting is left out near Γ, and the top of each band of modes may be too low. So may the highest frequency, and any gap between the bands may be too wide or not be real.", "There are imaginary modes at 1 of the 8 wavevectors that were calculated. The lowest calculated mode is 76i cm⁻¹ at q = (0, 0, 3/2). It has 53% of its kinetic energy on Li and 47% on O, and moves the atoms mostly perpendicular to c. Li moves furthest. So the crystal would distort at 0 K, unless zero-point motion prevents it. Heat can make such a structure stable, which harmonic phonons can't show.", "The sums over the modes don't count as values, since they need every mode to be real. With every imaginary mode, which is 0.3% of all, taken as a real one of the same size, the sums over the zone give a mean frequency of 404 cm⁻¹, a zero-point energy of 75.0 meV per atom, and at 298 K an entropy of 15.3 and a heat capacity of 18.0 J/(K·mol of atoms).", "The forces are those of its calculated antiferromagnetic order at 0 K.", "The remaining notes are on the crystal's structure and ground state.", "Without a U, the gap in r²SCAN of a compound with moments on an open d shell can be several times too narrow.", "Spin–orbit coupling takes the ground state's largest spin moment from 0.50 to 0.17 μB."]}, "run_times": {"this_property": ["Our DFT code, r²SCAN single point, 266 runs (spin-polarised): from 32 s (30 atoms, 192 k-points) to 3.0 min (60 atoms, 250 k-points) on 16 vCPUs, summing to 5.1 h.", "phonopy, phonon spectrum and thermal properties from given force constants (15 atoms): 3 s on 4 vCPUs (AMD EPYC).", "phonopy, phonon density of states from given force constants (15 atoms): 2 s on 4 vCPUs (AMD EPYC).", "phonopy, phonon dispersion from given force constants (15 atoms): 2 s on 4 vCPUs (AMD EPYC).", "Together these used 82 vCPU-hours."]}}